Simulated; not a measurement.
{"formula": "LiNbOsAl", "space_group": "F-43m", "property": "orbital make-up of the electronic states", "method": {"name": "r²SCAN, with Löwdin's projections of the states", "program": "our DFT code", "known_error": "In our tests on 61 crystals, our DFT code and VASP agreed within 0.05 eV on a centre and 1 point on a share nine times in ten, but another choice of orbitals often changes a share by 10 to 60% of itself, and typically moves a centre by 0.1 eV, or by 0.3 for an early metal's d and 0.7 for a metal's p."}, "notes": ["Our DFT code projects the states on free atoms' orbitals, made orthogonal by Löwdin's method, and our own script averages over energy, so counts and shares are approximate.", "A shell's centre is the mean energy of the middle 80% of its filled states, over all its element's atoms, and its marks are the means around their 10% and 90% points. Its count includes its share of the bonds, so a formally empty shell has one too.", "Energies are from the Fermi level, and states are counted down to −12 eV, or −17 for Nb 4d and Al 3p. A shell may have gaps between its marks, so its centre is a mean and needn't be a level. Weight in a distant band can pull a mark far out, and the centre too.", "Densities of states are of both spins, and are converged to about 5%, except beside narrow peaks and in dips. Those at the Fermi level are averaged over about 0.1 eV, so beside a steep edge they take in its tail.", "The rest of the states lies in shells that aren't named, such as most elements' outer s, or in no orbital, as between the atoms. Most metals' empty p shells aren't projected on, so their neighbours' counts and shares take in part of that weight.", "These states are calculated without spin–orbit coupling, which would split Os 5d."], "structure": {"cell": {"a": 6.152}, "sites": [["Li", "4a", 0, 0, 0], ["Nb", "4c", 0.25, 0.25, 0.25], ["Os", "4b", 0.5, 0.5, 0.5], ["Al", "4d", 0.75, 0.75, 0.75]], "relaxed_in": "r²SCAN", "starting_structure": "a calculated one from the Open Quantum Materials Database"}, "values": {"filled_shells": {"Nb 4d": {"electrons_per_atom": 4.3, "centre_eV": -2.12, "lower_mark_eV": -4.6, "upper_mark_eV": -0.4}, "Os 5d": {"electrons_per_atom": 7.1, "centre_eV": -2.45, "lower_mark_eV": -4.1, "upper_mark_eV": -1.1}, "Al 3p": {"electrons_per_atom": 2.4, "centre_eV": -2.72, "lower_mark_eV": -4.8, "upper_mark_eV": -0.4}}, "states_at_the_fermi_level_per_eV_per_atom": 0.68, "mean_states_per_eV_per_atom_in_ranges_from_the_fermi_level": {"−1.5 to 0 eV": 0.62, "−0.3 to 0 eV": 0.67, "0 to 0.3 eV": 0.62, "0 to 1.5 eV": 0.19}, "shares_at_the_fermi_level_percent": {"Nb 4d": 40, "Os 5d": 27, "Al 3p": 25, "the rest": 9}, "states_at_the_fermi_level_per_eV_per_atom_of_its_element": {"Nb 4d": 1.08, "Os 5d": 0.72, "Al 3p": 0.67}}, "ground_state": {"method": "r²SCAN", "program": "our DFT code", "energy_above_hull_meV_per_atom": 0, "magnetic_order": "none"}, "notes_on_the_results": {"notes": ["Within 1.5 eV of the Fermi level the density of states, per eV and atom and averaged over about 0.1 eV, is highest (1.10) at the lower end of that range. Within 1.5 eV of the Fermi level it is lowest (0.006) at +0.80 eV."]}, "run_times": {"this_property": ["Our DFT code, r²SCAN single point with density of states (4 atoms, 10×10×10 k-mesh, 19×19×19 k-mesh for the density of states): 19 s on 4 vCPUs (Intel Xeon)."]}}